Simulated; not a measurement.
{"step": "Co(PF3)2* → Co(PF3)* + PF3*", "face": "CoSi(100)", "about": "Part of a network of reactions for the thermal atomic layer deposition of CoSi on itself. The slab was cut from the crystal at rev-vdW-DF2's lattice (a = 4.419 Å), and is 7.5 Å thick, with its lowest 50% of atoms held and Co and Si outermost. In rev-vdW-DF2 it had the lowest surface energy, by only 1 to 3%, of 29 endings of 6 low-index faces that aren't polar, each in its smallest cell, at chemical potentials midway between those of the film's equilibria with its two neighbouring solids. In rev-vdW-DF2's tests of this slab with Cl, CO and an adatom, a finer k-mesh than the energies' moved an energy of adsorption by up to 0.008 eV (0.5%), a wider cell (where the site was the same) by 0.005 eV (0.3%), and more held layers by 0.01 eV (0.7%), where the percentages are of those energies' mean size. The clean slab has no moment in rev-vdW-DF2, but r²SCAN+rVV10 has a magnetic state that is 20 meV an atom lower, which isn't used.", "method": "Plane-wave PAW DFT in our DFT code. rev-vdW-DF2 made the structures and vibrations, from starts that learned potentials proposed, and r²SCAN+rVV10, optB88-vdW and RPBE are single points on those structures. optB88-vdW is close kin to rev-vdW-DF2, so their agreement shows little, and RPBE has no dispersion, so it binds large fragments too weakly. A star marks what is adsorbed. Each fragment is alone in its cell on a clean face, where a film that grows is crowded and rough. Energies are electronic, with no zero-point energy unless they say so. The slab is Co48Si48, with its lowest 48 atoms held, in a cell of 1.17 nm² by 25 Å, with a dipole correction. Its k-mesh is 2×2 shifted for structures and 3×3 for energies, which are extrapolated from a Gaussian smearing of 0.2 eV. Each energy had a search for lower electronic states. rev-vdW-DF2's also tested for a magnet, and the other methods have spin only where it found one. Wavenumbers are with the slab held still, so by the reduced mass the stretch of a bond to one of its atoms is too low, by up to about half where that atom is much the lighter. Reactants and products are each at their lowest found, and apart, from runs that aren't among those timed here. Atoms count as bonded within 1.22 times the sum of their covalent radii plus 0.1 Å, and hollows of different stacking aren't told apart.", "search": "The learned potential PET-MAD began 18 scans and 40 guesses with the bonds half made, and refined the lowest, which it also tried at 24 other places. Another learned potential climbed from 32 copies of the lowest tops. DFT tried 4 of the lowest paths, and a lower one may exist. Moves between sites and conformers are taken to be faster than the step. One calculator jumped between all these structures, which is the likely cause of any warning on its trajectory's energy.", "known_errors": ["Against 15 barriers of small molecules on Ru, Rh, Ir and NiAl, derived from measurements (three are those of functionals that match molecular beams, one of them RPBE), the mean absolute error was 0.41 eV (46% of the mean size) in rev-vdW-DF2, 0.50 (55%) in r²SCAN+rVV10, 0.35 (39%) in optB88-vdW and 0.16 (18%) in RPBE. On average rev-vdW-DF2 put the 7 from the gas 0.56 eV (77%) too low, the 5 splittings on the surface 0.29 eV (31%) too low and the 3 recombinations 0.28 eV (22%) too high. In rev-vdW-DF2, 29 differences between them of over 0.2 eV (0.87 on average) were 58% off, and 86% had the right sign. So rev-vdW-DF2 missed our pass mark (0.2 eV and 25%, with differences under 50% off and 85% right in sign). RPBE met it. Trends between faces are barely tested. No measured case had a halogen, a precursor or a large ligand, or was on Mo or a silicide.", "In all 26 whole reactions that were checked against tabulated enthalpies (of metal halides, carbonyls and RuO₄), all four methods put the way from the gaseous precursor to the film too far uphill, by a mean 1.6 to 1.9 eV a molecule (47% to 57% of the mean size). Their spread doesn't show this error, and how it's shared among the steps is unknown.", "A random 162 steps were searched again on PET-MAD alone, about three times as hard and from another seed. In rev-vdW-DF2 its top was over 0.1 eV lower (about 14% of a typical barrier) in 24, and that much higher in 11. Only 10 of the lower ones were converged saddles that lead to the products, and those were at most 0.5 eV lower.", "As a test of the program alone, VASP made r²SCAN+rVV10 single points on the same structures for 1099 steps of smaller fragments without spin. Its barriers differed from our DFT code's by a mean 0.004 eV (0.6% of their mean size), and by at most 0.03."], "top_above_the_reactants_eV": {"r²SCAN+rVV10": 0.15, "optB88-vdW": -0.01, "RPBE": -0.03}, "reaction_energy_eV": {"rev-vdW-DF2": -0.04, "r²SCAN+rVV10": 0.04, "optB88-vdW": -0.04, "RPBE": -0.11, "range": "0.15 eV, of values near zero (0.08 eV without RPBE)", "signs": "differ"}, "rates": {"about": "By transition-state theory, at kT/h over the highest in free energy of the top and the two sides, with no tunnelling, diffusion or count of equivalent paths. Where two fragments meet, a constant is per site, and is to be multiplied by both coverages. The adsorbate's atoms vibrate harmonically on a rigid slab, with imaginary modes and those under 50 cm⁻¹ raised to that, which understates the entropy of what is loosely bound.", "°C": [200, 300, 400], "forward": {"rev-vdW-DF2_zero_point_change_to_the_top_eV": 0.01, "rev-vdW-DF2_prefactor_over_the_top_at_300_°C_per_s": "2.4e+12", "log10_rate_constant_per_s": {"rev-vdW-DF2": [12.1, 12.1, 12.1], "r²SCAN+rVV10": [10.6, 10.9, 11.2], "optB88-vdW": [12.4, 12.4, 12.4], "RPBE": [12.7, 12.6, 12.6], "range": [2.1, 1.7, 1.4], "range_without_RPBE": [1.8, 1.5, 1.2]}}, "backward": {"rev-vdW-DF2_zero_point_change_to_the_top_eV": 0.01, "rev-vdW-DF2_prefactor_over_the_top_at_300_°C_per_s": "1.9e+12", "log10_rate_constant_per_s": {"rev-vdW-DF2": [11.6, 11.7, 11.8], "r²SCAN+rVV10": [11.0, 11.2, 11.3], "optB88-vdW": [11.9, 12.0, 12.0], "RPBE": [11.4, 11.5, 11.6], "range": [0.9, 0.8, 0.7], "range_without_RPBE": [0.9, 0.8, 0.7]}}}, "in_rev-vdW-DF2": {"apart": {"Co(PF3)2*": "Co to 3 Co and 2 Si; P to 1 Co (×2)", "Co(PF3)*": "Co to 3 Co and 2 Si; P to 1 Co", "PF3*": "P to 1 Co"}, "along_the_path": {"top": {"eV_against_the_top_on_the_structures_mesh": 0.0, "parting_Co1–F2_Å": 3.04, "bonded": "Co to 3 Co and 2 Si; P to 1 Co"}, "after": {"eV_against_the_top_on_the_structures_mesh": 0.0, "parting_Co1–F2_Å": 2.87, "bonded": "Co to 3 Co and 2 Si; P to 1 Co"}}, "at_the_top": {"bonds_to_the_slab_Å": {"Co1–Si(s)": [2.19, 2.2], "Co1–Co(s)": [2.44, 2.64, 2.7], "P3–Co(s)": [2.06]}, "own_bonds_Å": {"F2–P3": 1.59, "P3–F4": 1.58, "P3–F5": 1.58, "Co1–P7": 2.06, "F6–P7": 1.59, "P7–F8": 1.58, "P7–F9": 1.6}, "bader_charge_e": -0.44, "bader_charges_e": {"Co1": -0.24, "F2": -0.81, "P3": 2.32, "F4": -0.8, "F5": -0.8, "F6": -0.8, "P7": 2.27, "F8": -0.79, "F9": -0.81}, "work_function_eV": {"clean": 4.79, "with_it": 5.33}, "d_band_centre_of_the_bonded_atoms_when_clean_eV": -1.12, "largest_move_of_a_slab_atom_Å": 0.2, "wavenumbers_cm-1": "24 35 38 42 43 50 93 142 149 198 200 203 236 245 326 342 343 347 354 486 496 768 778 797 808 816 827", "structure_Å": "Co1 0.00 0.00 1.09; F2 -2.39 0.60 2.88; P3 -3.76 0.91 2.12; F4 -4.70 0.00 3.01; F5 -4.07 2.28 2.83; F6 1.98 -1.43 3.12; P7 1.20 -0.10 2.76; F8 0.60 0.19 4.20; F9 2.45 0.89 2.88; Co(s) -1.37 0.19 -0.92; Si(s) 0.81 -0.78 -0.78; Si(s) 0.20 1.96 0.12; Co(s) -0.74 -2.28 -0.03; Co(s) 2.35 0.78 0.03; Co(s) -3.83 0.78 0.07"}}, "notes": ["Another path has a saddle in rev-vdW-DF2, at +0.53 eV from this top.", "In RPBE the top lies below the reactants or the products, so the barrier is only the rise to the higher of those."], "doubts": ["Some of these results are doubtful; see the notes after them."], "notes_on_the_results": {"doubts": ["Co(PF3)2* has a moment, but r²SCAN+rVV10 would make the whole slab a magnet. So that method ran without spin, and its energy includes rev-vdW-DF2's change with spin, of -0.09 eV.", "Co(PF3)2* is 0.27 eV higher in rev-vdW-DF2 in the lowest pose found with no bond past the usual limit.", "Co(PF3)* has a moment, but r²SCAN+rVV10 would make the whole slab a magnet. So that method ran without spin, and its energy includes rev-vdW-DF2's change with spin, of -0.07 eV."]}, "run_times": ["a search for a fragment's poses with the learned potential PET-MAD (105 atoms): 1,147 s on 16 vCPUs (Intel Xeon).", "a search for a step's saddles with the learned potential PET-MAD (105 atoms): 1,166 s on 16 vCPUs (AMD EPYC).", "rev-vdW-DF2 search for a saddle and its ends in our DFT code, with the learned potential PET-MAD choosing the steps, 2 runs (105 atoms): 1,708 to 1,818 s each on 16 vCPUs (AMD EPYC).", "rev-vdW-DF2 relaxation of a slab in our DFT code (96 atoms): 26 s on 16 vCPUs (AMD EPYC).", "rev-vdW-DF2 single point on a slab in our DFT code, with a search for lower electronic states, 3 runs (96 to 105 atoms): 18 to 507 s each on 16 vCPUs (AMD EPYC).", "r²SCAN+rVV10 single point on a slab in our DFT code, with a search for lower electronic states, 2 runs (96 to 105 atoms): 173 to 200 s each on 16 vCPUs (AMD EPYC).", "optB88-vdW single point on a slab in our DFT code, with a search for lower electronic states, 2 runs (96 to 105 atoms): 42 to 140 s each on 16 vCPUs (AMD EPYC, Intel Xeon).", "RPBE single point on a slab in our DFT code, with a search for lower electronic states, 2 runs (96 to 105 atoms): 36 to 140 s each on 16 vCPUs (AMD EPYC, Intel Xeon).", "searches for saddles and their ends with a learned potential, and not DFT (105 atoms): 44 s on one shared H100.", "rev-vdW-DF2 force constants of an adsorbate by finite differences in our DFT code, 2 runs (105 atoms): 525 to 674 s each on 16 vCPUs (AMD EPYC)."]}